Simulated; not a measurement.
{"formula": "Rb2TeI6", "space_group": "Fm-3m", "property": "Seebeck coefficient against doping and temperature", "of": {"carriers": "holes"}, "method": {"name": "Boltzmann equation at a constant relaxation time, on HSE06's bands with spin–orbit coupling, as our own script fitted them to its levels and r²SCAN's", "program": "The DFT code and BoltzTraP2 26.3.1", "known_error": "In our only tests with gaps over 1 eV in r²SCAN, on three oxides and TiCoSb, whose gaps reach 2.2 eV, it fell short of all 14 measured coefficients, typically by a third."}, "notes": ["BoltzTraP2 interpolated the bands from 88 k-points that symmetry leaves distinct, and misses further points near the edges by about 3 meV.", "Each mass is that of one parabolic band with as many holes and the same conductivity or Seebeck coefficient.", "While one sign of carrier conducts, the coefficient depends on how the relaxation time changes with energy, and not on its length. The second set of values has scattering in proportion to the density of states, which in doped crystals missed measurements by more, nearly always falling short, and sometimes had the wrong sign.", "The highest power factor is sought among the dopings of 10¹⁷ to 10²¹ per cm³ that give the coefficient the carriers' own sign, and leave the Fermi level within 0.5 eV of the gap.", "Doping only moves the Fermi level in the static crystal's bands, which is crude at 10²¹ per cm³. Phonon drag and polarons are left out, and whether the crystal can be so doped or so heated isn't calculated.", "The remaining notes are on the crystal's structure and ground state.", "The gap of a halide in r²SCAN+rVV10 is typically 25 to 35% too narrow, by our tests.", "With spin–orbit coupling a gap in r²SCAN+rVV10 is usually too narrow, so it needn't be nearer the real one than the gap without."], "caution": "Some of these results are doubtful; see the notes after them.", "values": {"net_doping_per_cm3": [1e+18, 1e+19, 1e+20, 1e+21], "seebeck_coefficient_microvolt_per_K": {"300 K": [637, 439, 248, 80], "600 K": [711, 513, 315, 121], "900 K": [740, 544, 345, 147]}, "seebeck_coefficient_with_scattering_by_density_of_states_microvolt_per_K": {"300 K": [572, 375, 191, 67], "600 K": [675, 477, 282, 104], "900 K": [697, 520, 322, 130]}, "conductivity_over_relaxation_time_1e18_per_ohm_m_s": {"300 K": [0.021, 0.21, 2.0, 17], "600 K": [0.017, 0.17, 1.7, 15], "900 K": [0.014, 0.14, 1.4, 12]}, "undoped_seebeck_coefficient_microvolt_per_K": {"900 K": -650}, "undoped_seebeck_coefficient_with_scattering_by_density_of_states_microvolt_per_K": {"900 K": -851}, "undoped_conductivity_over_relaxation_time_1e18_per_ohm_m_s": {"900 K": 0.0015}, "undoped_carriers_of_each_sign_per_cm3": {"900 K": 1.5e+16}, "fermi_level_below_the_valence_band_top_eV": {"300 K": [-0.13, -0.07, 0.0, 0.1], "600 K": [-0.31, -0.19, -0.07, 0.08], "900 K": [-0.52, -0.34, -0.16, 0.05]}, "conductivity_mass_in_electron_masses": {"300 K": [1.4, 1.4, 1.4, 1.7], "600 K": [1.7, 1.7, 1.7, 1.9], "900 K": [2.0, 2.0, 2.0, 2.3]}, "seebeck_mass_in_electron_masses": {"300 K": [3.0, 3.0, 3.1, 2.8], "600 K": [2.7, 2.7, 2.7, 2.3], "900 K": [2.3, 2.3, 2.3, 2.0]}, "highest_power_factor_over_relaxation_time_1e10_W_per_m_K2_s": {"300 K": 15, "600 K": 25, "900 K": 29}, "doping_at_that_power_factor_per_cm3": {"300 K": 3e+20, "600 K": 5e+20, "900 K": 6e+20}, "seebeck_coefficient_at_that_power_factor_microvolt_per_K": {"300 K": 157, "600 K": 179, "900 K": 190}, "gap_of_these_bands_eV": 1.51}, "structure": {"cell": {"a": 11.579}, "sites": [["Rb", "8c", 0.25, 0.25, 0.25], ["Te", "4a", 0, 0, 0], ["I", "24e", 0.2535, 0, 0]], "relaxed_in": "r²SCAN+rVV10", "starting_structure": "a calculated one from the Materials Cloud three-dimensional crystals database, as copied in the data set Massive Atomic Diversity"}, "ground_state": {"method": "r²SCAN+rVV10", "program": "dft", "energy_above_hull_meV_per_atom": 11, "magnetic_order": "none"}, "notes_on_the_results": {"notes": ["The bands are r²SCAN's, corrected by a fit to HSE06's own levels at 45 k-points. Near the edges the fit misses a point that is left out of it by about 9 meV, on average.", "The bands have a gap of 1.51 eV, against a gap of 1.19 eV in r²SCAN with spin–orbit coupling.", "Within 0.3 eV of their top, the valence bands have maxima at X (3 valleys) and at Γ (one valley, shared by 2 bands, 0.10 eV lower). Valleys with a barrier of under 15 meV between them count as one.", "At 900 K and light doping, the undoped crystal's own electrons and holes shrink the second set's values, which then hang on the gap.", "The undoped values hang on the gap, and the coefficient above all on the assumption that electrons and holes have the same relaxation time. At 900 K they hold only for a perfect crystal, since a real one's defects can outnumber so few carriers. At 900 K the coefficient can be tens of μV/K off, since the sums count no state over 18 kT from the Fermi level. At 300 and 600 K the gap is too wide for the sums to give them.", "The remaining notes are on the crystal's structure and ground state.", "The crystal lies 11 meV per atom above another structure of this formula, one built by analogy with a form of K₂TeI₆, in space group P2_1/c.", "Another structure of this formula, one from the Materials Project in space group P4/mnc, lies 9 meV per atom below the crystal."]}, "run_times": {"this_property": ["r²SCAN single point, 2 runs (9 atoms): 5 s (3×3×3 k-mesh) and 7 s (5×5×5 k-mesh) on 4 vCPUs (AMD EPYC).", "r²SCAN single point with band energies, 2 runs (9 atoms, 3×3×3 k-mesh): 6 s (bands at 16 k-points) and 8 s (bands at 22 k-points) on 4 vCPUs (AMD EPYC).", "r²SCAN+SOC single point with band energies, 4 runs (9 atoms, 3×3×3 k-mesh): from 11 s (bands at 10 k-points) to 37 s (bands at 65 k-points) on 16 vCPUs (Intel Xeon), summing to 79 s.", "r²SCAN+SOC single point with band energies, 2 runs (9 atoms, 3×3×3 k-mesh): 22 s (bands at 3 k-points) and 43 s (bands at 7 k-points) on 4 vCPUs (Intel Xeon).", "Gaussian-process model of a hybrid's correction to the bands, 4 runs: 1 s each on 4 vCPUs (AMD EPYC), summing to 4 s.", "HSE06+SOC single point with band energies, 3 runs (9 atoms, 2×2×2 k-mesh, light settings): from 2.0 min (bands at 12 k-points) to 2.9 min (bands at 18 k-points) on 16 vCPUs (Intel Xeon), summing to 7.2 min.", "BoltzTraP2, band interpolation and Boltzmann transport (9 atoms, 11 bands, 88 irreducible k-points): 3 s on 4 vCPUs (AMD EPYC).", "BoltzTraP2, band interpolation and search for valleys (9 atoms, 11 bands, 88 irreducible k-points): 2 s on 4 vCPUs (AMD EPYC).", "Together these used 2.4 vCPU-hours."]}}